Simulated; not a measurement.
{"layers_of": "CO", "formula": "CO", "series": "Only the coverage changes.", "face": "hexagonal MoSi₂(10-11)", "about": "Part of a network of reactions for the thermal atomic layer deposition of MoSi2 on itself. The slab was cut from the crystal at rev-vdW-DF2's lattice (a = 4.612, c = 6.600 Å), and is 6.8 Å thick, with its lowest 45% of atoms held and Si outermost. In rev-vdW-DF2 it had the lowest surface energy, by only 0.7%, of 24 endings of 6 low-index faces that aren't polar, each in its smallest cell, at chemical potentials midway between those of the film's equilibria with its two neighbouring solids. In rev-vdW-DF2's tests of this slab with Cl, CO and an adatom, a finer k-mesh than the energies' moved an energy of adsorption by up to 0.02 eV (1.5%), a wider cell (where the site was the same) by 0.02 eV (1.3%), and more held layers by 0.03 eV (2.0%), where the percentages are of those energies' mean size. The solid MoSi2 of a cycle's reactions is the usual form, against which this one's static energy is +0.028 eV an atom in rev-vdW-DF2. The film is taken to be this form of the crystal, though it may grow in another, or be amorphous.", "method": "Plane-wave PAW DFT in our DFT code. rev-vdW-DF2 made the structures and vibrations, from starts that learned potentials proposed, and r²SCAN+rVV10, optB88-vdW and RPBE are single points on those structures. optB88-vdW is close kin to rev-vdW-DF2, so their agreement shows little. RPBE has no dispersion, so it binds large fragments too weakly, to the slab and to each other. A star marks what is adsorbed. Energies are electronic, with no zero-point energy unless they say so. PET-MAD ran with D3 dispersion. The slab is Mo18Si42, with its lowest 27 atoms held, in a cell of 1.07 nm² by 22.5 Å, with a dipole correction. Its k-mesh is 2×2 shifted for structures and 3×3 for energies, which are extrapolated from a Gaussian smearing of 0.2 eV. Each energy had a search for lower electronic states. rev-vdW-DF2's also tested for a magnet, and the other methods have spin only where it found one. Each layer is the lowest that was found with every copy whole and touching the slab, and with no atom of the slab over about 1.8 Å from its site. It has to repeat with the cell, so an order that doesn't fit is missed. Copies may not come within bonding distance, of about 1.25 single bonds, except by metal, Si or B atoms, or as bare P. Nothing here tests a layer against breaking up, or against a compound of the film.", "known_errors": ["Against 9 binding energies of H, O and small molecules on Ru, Rh and Ir, derived from measurements, the mean absolute error was 0.33 eV (29% of the mean size) in rev-vdW-DF2, 0.49 (43%) in r²SCAN+rVV10, 0.33 (29%) in optB88-vdW and 0.29 (25%) in RPBE. In rev-vdW-DF2, all of them were too strong. RPBE's error is mostly that of NH₃ and two alkanes, which it binds too weakly or not at all. In rev-vdW-DF2, 7 differences between them of over 0.2 eV (0.61 on average) were 25% off, and 100% had the right sign. So rev-vdW-DF2 missed our pass mark (0.2 eV and 25%, with differences under 50% off and 85% right in sign). Trends between faces are barely tested. No measured case had a halogen, a precursor or a large ligand, or was on Mo or a compound.", "Against the 7 densest layers seen in vacuum on Ru and Rh, the mean absolute error was 0.10 of a layer (17% of the mean size) in rev-vdW-DF2, 0.14 (23%) in r²SCAN+rVV10, 0.10 (17%) in optB88-vdW and 0.08 (14%) in RPBE. Ours end where one more molecule binds by under 30 kT, partly at assumed temperatures, and Cl's and Br's were 56% and 31% too dense in rev-vdW-DF2, though slow sticking may limit the measured ones. Against 2 measured falls of binding with coverage on Ru, the mean absolute error was 0.18 eV (41% of the mean size) in rev-vdW-DF2, 0.15 (34%) in r²SCAN+rVV10, 0.18 (40%) in optB88-vdW and 0.07 (16%) in RPBE. So rev-vdW-DF2 met our pass mark (20% in the layers, and 0.2 eV and 50% in the falls). No measured case was of a large ligand, or on Mo or a compound.", "For 42 random fragments and faces, a search twice as long from another seed differed by 0.010 eV a copy on average over 216 counts (4% of their mean change with coverage), and 0.24 at worst, where no atom of the slab had moved by over 0.8 Å. Where one had, it was 0.037 eV a copy on average over 69 counts (11% of their mean change with coverage), and 0.23 at worst.", "In 54 random cases with no spin in the narrower cells, VASP's r²SCAN+rVV10 gave the changes in a copy's mean energy with coverage within 0.011 eV of this program's on average (2.4% of their mean size), and 0.05 eV at worst."], "search": "At each count the learned potential PET-MAD began 80 to 96 relaxations, of ordered and random arrangements and of changes to the lowest. Another learned potential also ranked the lowest, with short anneals. DFT relaxed up to 4 of each count, and a lower one may exist.", "reaction": "CO(g) → CO*", "how_to_read": "A further copy's energy is the mean for those added since the row before. Structures have z from the clean slab's highest atom. Only the last listed copy vibrates, with everything else still, and it needn't be a typical one.", "clean_face_in_rev-vdW-DF2": {"sides_Å": [[10.36, 0.0], [-1.12, 10.3]], "repeats_of_its_smallest_cell": 3, "work_function_eV": 5.07, "highest_atoms_Å": "Si 7.35 4.27 -2.24; Si 4.27 0.84 -2.24; Si 0.07 7.71 -2.24; Mo 5.42 5.99 -2.35; Mo 2.34 2.56 -2.35; Mo 8.50 9.43 -2.35; Mo 9.78 3.63 -1.65; Mo 6.70 0.19 -1.65; Mo 2.50 7.06 -1.65; Mo 5.26 3.06 -1.21; Mo 1.06 9.92 -1.21; Mo 8.34 6.49 -1.21; Si 0.32 1.28 -1.00; Si 6.47 8.15 -1.00; Si 3.40 4.71 -1.00; Si 7.66 2.41 -0.60; Si 3.46 9.27 -0.60; Si 0.38 5.84 -0.60; Si 1.50 3.45 0.00; Si 8.78 0.02 0.00; Si 4.57 6.89 0.00; Si 6.31 5.17 0.00; Si 3.23 1.74 0.00; Si 9.38 8.61 0.00"}, "layers": [{"copies": 1, "per_nm²": 0.9, "each_further_copy_eV": {"rev-vdW-DF2": -1.39, "r²SCAN+rVV10": -1.45, "optB88-vdW": -1.34, "RPBE": -0.96, "range": "0.49 eV, 38% of their mean size (0.11 eV without RPBE)", "signs": "agree"}, "in_rev-vdW-DF2": {"copies_by_their_bonds": {"C to 1 Mo": 1}, "bonds_to_the_slab_Å": {"C–Mo": "2.03"}, "mean_bader_charge_e": -0.42, "work_function_eV": 5.2, "largest_move_of_a_slab_atom_Å": 0.22, "the_last_copy's_wavenumbers_cm-1": "60 95 385 414 426 1910", "structure_Å": "C -2.00 6.20 0.93; O -1.88 6.06 2.08"}}, {"copies": 4, "per_nm²": 3.7, "each_further_copy_eV": {"rev-vdW-DF2": -1.07, "r²SCAN+rVV10": -1.14, "optB88-vdW": -1.01, "RPBE": -0.65, "range": "0.49 eV, 51% of their mean size (0.13 eV without RPBE)", "signs": "agree"}, "mean_of_all_copies_eV": {"rev-vdW-DF2": -1.15, "r²SCAN+rVV10": -1.22, "optB88-vdW": -1.09, "RPBE": -0.72}, "in_rev-vdW-DF2": {"copies_by_their_bonds": {"C to 1 Mo": 3, "C to 2 Si": 1}, "bonds_to_the_slab_Å": {"C–Mo": "2.02 to 2.03", "C–Si": "1.97 to 1.98"}, "to_the_nearest_other_copy_Å": "3.28 to 4.41", "mean_bader_charge_e": -0.55, "work_function_eV": 5.57, "largest_move_of_a_slab_atom_Å": 0.19, "the_last_copy_is_bonded": "C to 2 Si", "the_last_copy's_wavenumbers_cm-1": "67 183 350 390 483 1737", "structure_Å": "C 1.16 9.38 0.90; O 1.32 9.15 2.03; C 8.50 5.91 0.88; O 8.67 5.64 1.99; C 5.48 2.65 0.93; O 5.61 2.45 2.06; C 2.23 2.48 1.35; O 2.15 2.37 2.53"}}, {"copies": 6, "per_nm²": 5.6, "each_further_copy_eV": {"rev-vdW-DF2": -0.76, "r²SCAN+rVV10": -0.84, "optB88-vdW": -0.71, "RPBE": -0.26, "range": "0.58 eV, 90% of their mean size (0.13 eV without RPBE)", "signs": "agree"}, "mean_of_all_copies_eV": {"rev-vdW-DF2": -1.02, "r²SCAN+rVV10": -1.09, "optB88-vdW": -0.96, "RPBE": -0.57}, "in_rev-vdW-DF2": {"copies_by_their_bonds": {"C to 1 Mo": 4, "C to 2 Si": 2}, "bonds_to_the_slab_Å": {"C–Mo": "2.01 to 2.02", "C–Si": "1.96 to 1.99"}, "to_the_nearest_other_copy_Å": "2.94 to 3.41", "mean_bader_charge_e": -0.6, "work_function_eV": 5.83, "largest_move_of_a_slab_atom_Å": 0.27, "the_last_copy_is_bonded": "C to 1 Mo", "the_last_copy's_wavenumbers_cm-1": "121 130 386 415 445 1882", "structure_Å": "C 5.56 2.54 0.91; O 5.72 2.29 2.04; C 8.41 5.97 0.92; O 8.56 5.76 2.06; C 1.12 9.74 0.99; O 1.18 9.69 2.15; C 8.35 9.36 1.35; O 8.25 9.23 2.53; C 2.29 2.54 1.36; O 2.28 2.48 2.55; C 2.24 6.94 0.52; O 2.05 6.92 1.67"}}, {"copies": 8, "per_nm²": 7.5, "each_further_copy_eV": {"rev-vdW-DF2": -0.56, "r²SCAN+rVV10": -0.63, "optB88-vdW": -0.51, "RPBE": -0.1, "range": "0.53 eV, 118% of their mean size (0.12 eV without RPBE)", "signs": "agree"}, "mean_of_all_copies_eV": {"rev-vdW-DF2": -0.91, "r²SCAN+rVV10": -0.98, "optB88-vdW": -0.85, "RPBE": -0.45}, "in_rev-vdW-DF2": {"copies_by_their_bonds": {"C to 1 Mo": 4, "C to 2 Si": 4}, "bonds_to_the_slab_Å": {"C–Mo": "2.00 to 2.02", "C–Si": "1.94 to 2.14"}, "to_the_nearest_other_copy_Å": "2.93 to 3.25", "mean_bader_charge_e": -0.68, "work_function_eV": 6.12, "largest_move_of_a_slab_atom_Å": 0.26, "the_last_copy_is_bonded": "C to 2 Si", "the_last_copy's_wavenumbers_cm-1": "71 185 355 395 479 1742", "structure_Å": "C 6.37 0.09 0.48; O 6.17 0.07 1.63; C 5.30 2.89 0.98; O 5.36 2.84 2.14; C 8.59 5.88 0.89; O 8.75 5.62 2.01; C 2.17 2.55 1.37; O 2.08 2.42 2.55; C 1.27 9.64 0.96; O 1.39 9.48 2.11; C 5.38 5.99 1.37; O 5.38 5.95 2.56; C 8.62 1.91 1.04; O 8.94 2.19 2.14; C 8.44 9.16 1.37; O 8.28 9.02 2.54"}}, {"copies": 10, "per_nm²": 9.4, "each_further_copy_eV": {"rev-vdW-DF2": -0.37, "r²SCAN+rVV10": -0.43, "optB88-vdW": -0.35, "RPBE": 0.25, "range": "0.68 eV, 194% of their mean size (0.08 eV without RPBE)", "signs": "differ, but only by RPBE's"}, "mean_of_all_copies_eV": {"rev-vdW-DF2": -0.8, "r²SCAN+rVV10": -0.87, "optB88-vdW": -0.75, "RPBE": -0.31}, "in_rev-vdW-DF2": {"copies_by_their_bonds": {"C to 2 Si": 6, "C to 1 Mo": 2, "C to 1 Mo and 1 Si": 2}, "bonds_to_the_slab_Å": {"C–Mo": "1.99 to 2.02", "C–Si": "1.91 to 2.42"}, "to_the_nearest_other_copy_Å": "2.72 to 3.09", "mean_bader_charge_e": -0.72, "work_function_eV": 6.42, "largest_move_of_a_slab_atom_Å": 0.51, "the_last_copy_is_bonded": "C to 2 Si", "the_last_copy's_wavenumbers_cm-1": "116 169 262 397 412 1814", "structure_Å": "C 5.37 5.87 1.36; O 5.35 5.89 2.55; C 0.69 6.99 1.04; O 1.20 6.93 2.11; C 2.19 2.61 1.37; O 2.15 2.57 2.56; C 5.26 2.95 0.97; O 5.29 2.93 2.13; C 1.02 9.94 0.97; O 1.07 9.93 2.13; C 8.48 5.93 0.86; O 8.60 5.66 1.99; C 6.49 0.31 0.52; O 6.38 0.40 1.68; C 8.44 9.10 1.36; O 8.20 8.92 2.52; C 8.73 1.88 0.98; O 9.11 2.18 2.06; C 3.82 8.46 1.15; O 3.69 8.40 2.31"}}, {"copies": 12, "per_nm²": 11.2, "mean_of_all_copies_eV": {"rev-vdW-DF2": -0.71, "r²SCAN+rVV10": -0.78, "optB88-vdW": -0.67, "RPBE": -0.16}, "in_rev-vdW-DF2": {"copies_by_their_bonds": {"C to 2 Si": 6, "C to 1 Mo": 3, "C to 1 Mo and 1 Si": 2, "C to 1 Si": 1}, "bonds_to_the_slab_Å": {"C–Mo": "1.99 to 2.02", "C–Si": "1.89 to 2.42"}, "to_the_nearest_other_copy_Å": "2.59 to 3.02", "mean_bader_charge_e": -0.68, "work_function_eV": 6.27, "largest_move_of_a_slab_atom_Å": 0.92, "the_last_copy_is_bonded": "C to 2 Si", "the_last_copy's_wavenumbers_cm-1": "134 209 283 464 470 1752", "structure_Å": "C 5.28 3.06 0.97; O 5.32 3.02 2.12; C 1.44 9.86 0.91; O 1.62 9.81 2.06; C 3.20 7.55 2.17; O 3.27 7.69 3.30; C 2.17 2.56 1.33; O 1.98 2.40 2.50; C 9.03 9.54 1.52; O 9.11 9.49 2.69; C 5.21 5.95 1.39; O 5.30 5.75 2.56; C 9.51 3.84 0.47; O 9.46 3.97 1.63; C 8.18 6.34 0.90; O 8.14 6.34 2.06; C 0.42 7.04 1.14; O 0.56 6.92 2.31; C 6.61 8.68 0.83; O 6.16 8.45 1.92; C 6.07 0.29 0.31; O 5.70 0.37 1.43; C 8.25 1.54 1.14; O 8.20 1.69 2.31"}}, {"copies": 14, "per_nm²": 13.1, "mean_of_all_copies_eV": {"rev-vdW-DF2": -0.56, "r²SCAN+rVV10": -0.63, "optB88-vdW": -0.52, "RPBE": 0.02}, "in_rev-vdW-DF2": {"copies_by_their_bonds": {"C to 2 Si": 9, "C to 1 Mo and 1 Si": 2, "C to 1 Mo": 2, "C to 1 Si": 1}, "bonds_to_the_slab_Å": {"C–Mo": "1.99 to 2.02", "C–Si": "1.88 to 2.42"}, "to_the_nearest_other_copy_Å": "2.53 to 2.72", "mean_bader_charge_e": -0.7, "work_function_eV": 6.41, "largest_move_of_a_slab_atom_Å": 1.1, "the_last_copy_is_bonded": "C to 2 Si", "the_last_copy's_wavenumbers_cm-1": "144 230 297 418 435 1765", "structure_Å": "C 8.71 9.43 1.46; O 8.59 9.35 2.62; C 5.70 3.23 0.88; O 5.89 3.23 2.03; C 0.63 1.87 0.93; O 0.34 1.66 2.06; C 4.88 0.34 1.04; O 5.28 0.41 2.14; C 6.37 8.74 0.76; O 5.90 8.61 1.85; C 9.37 3.95 0.40; O 9.16 4.04 1.55; C 1.17 9.90 0.88; O 1.22 9.92 2.05; C 3.02 2.69 1.41; O 3.11 2.77 2.58; C 3.10 7.73 2.23; O 3.09 8.01 3.34; C 8.01 6.42 0.88; O 7.94 6.44 2.04; C 5.03 6.04 1.38; O 5.14 5.80 2.55; C 1.43 4.94 1.17; O 1.74 5.16 2.29; C 0.21 7.29 1.20; O 0.28 7.27 2.37; C 8.08 1.51 1.08; O 7.90 1.49 2.24"}}], "denser_layers": "With 15 copies DFT's relaxations left no such layer: a copy rose out of contact with the slab (5 starts); two copies came within bonding distance (2 starts). So the last row is where the search ended, and a real layer may saturate before or after it.", "lower_structures": ["In rev-vdW-DF2, with 14 in the cell, a start in which two copies came within bonding distance ended 0.91 eV a cell lower, so that layer is at best metastable."], "whether_the_methods_agree_on_further_copies": {"margin_eV": 0.05, "on_each_member's_sign": {"agree": 4, "disagree": 1}, "on_each_pair's_order": {"agree": 10, "disagree": 0}}, "doubts": ["Some of these results are doubtful; see the notes after them."], "notes_on_the_results": {"doubts": ["With 12, 14 in the cell, atoms of the slab move by up to 1.1 Å, which the listed structures don't show. So those energies include a lifting of atoms or a rebuilding of the face, which wasn't searched for itself. They can lie several eV a cell above the lowest, so no further copy's energy is listed between such a row and the next."]}, "run_times": ["a search for a fragment's layers with the learned potential PET-MAD (100 atoms): 2,794 s on 16 vCPUs (Intel Xeon).", "anneals by molecular dynamics, and relaxations with a learned potential, and not DFT, 9 runs (62 to 92 atoms): 97 to 144 s each on one shared H100.", "relaxations with a learned potential, and not DFT, 9 runs (62 to 92 atoms): 2 to 4 s each on one shared H100.", "rev-vdW-DF2 relaxation of a slab in our DFT code, 41 runs (60 to 92 atoms): 28 to 638 s each on 16 vCPUs (AMD EPYC, Intel Xeon).", "rev-vdW-DF2 single point on a slab in our DFT code, with a search for lower electronic states, 9 runs (60 to 88 atoms): 17 to 514 s each on 16 vCPUs (AMD EPYC, Intel Xeon).", "r²SCAN+rVV10 single point on a slab in our DFT code, with a search for lower electronic states, 8 runs (60 to 88 atoms): 61 to 257 s each on 16 vCPUs (AMD EPYC, Intel Xeon).", "optB88-vdW single point on a slab in our DFT code, with a search for lower electronic states, 8 runs (60 to 88 atoms): 25 to 101 s each on 16 vCPUs (AMD EPYC, Intel Xeon).", "RPBE single point on a slab in our DFT code, with a search for lower electronic states, 8 runs (60 to 88 atoms): 15 to 57 s each on 16 vCPUs (AMD EPYC, Intel Xeon).", "rev-vdW-DF2 force constants of an adsorbate by finite differences in our DFT code, 7 runs (62 to 88 atoms): 109 to 413 s each on 16 vCPUs (AMD EPYC, Intel Xeon)."]}